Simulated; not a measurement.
{"formula": "Mg2P2Se6", "space_group": "R-3", "property": "vacancy", "of": {"defect": "P vacancy", "ends_as": "Se on P's site beside a vacancy of Se", "charge": 0}, "method": {"name": "r²SCAN+rVV10 supercell, relaxed in a fixed cell", "program": "dft", "known_error": "In 25 pure metals the vacancy's energy was 0.3 eV from the measured one on average and up to 1.1 eV off, and five vacancies other than O's in compounds with a gap were 0.2 to 1.1 eV too low; no alloy or metallic compound was checked, and of magnetic compounds only two oxides, whose O vacancies were 0.3 and 0.9 eV too high."}, "notes": ["It is in a supercell of 70 atoms that repeats every 11.9 Å.", "In the compound the chemical potential of P is at most its element's, and wherever it is lower, the vacancy costs less by as much.", "Only the neutral defect was calculated, though in a crystal with a gap a charged one may cost less.", "The remaining notes are on the crystal's structure and ground state.", "The gap in r²SCAN+rVV10 is typically 20 to 30% too narrow, by our tests."], "values": {"formation_energy_with_its_atom_put_in_its_element_eV": 2.79, "the_same_with_no_atom_moved_eV": 5.68, "element_as": "black P (space group Cmce; measured enthalpies usually start from red P or else from white P, which lies higher)", "change_of_net_moment_muB": 1.0}, "structure": {"cell": {"a": 6.394, "c": 20.234}, "sites": [["Mg", "6c", 0, 0, 0.1678], ["P", "6c", 0, 0, 0.4451], ["Se", "18f", 0.0016, 0.3384, 0.2514]], "relaxed_in": "r²SCAN+rVV10", "starting_structure": "a measured one from the Crystallography Open Database"}, "ground_state": {"method": "r²SCAN+rVV10", "program": "dft", "energy_above_hull_meV_per_atom": 0, "magnetic_order": "none"}, "notes_on_the_results": {"notes": ["Relaxing moves the nearest atoms: 3 Se by between 1.67 Å inwards and 0.26 Å outwards; 1 P by 0.21 Å inwards. One Se atom moves into the empty site and leaves its own, so the defect is an antisite beside a vacancy of Se. The distances that shorten by 0.4 Å or more, to under 3.6 Å, are 1 Se–Se from 3.65 to 2.35 Å, 1 P–Se from 3.53 to 2.31 Å, 1 Se–Se from 3.65 to 2.77 Å and 1 Se–Se from 4.02 to 3.57 Å.", "The crystal's gap in r²SCAN+rVV10 is 2.44 eV, and the vacancy leaves 1.0 electrons in it, about 1.1 eV above the valence band, and 1.0 empty states in it, about 1.9 eV above the valence band. Further filled levels lie up to about 0.1 eV above the valence band.", "A learned potential (PET-OMat) gave DFT its first guess. It also pushed the atoms around this vacancy to look for other minima, and the lowest that it reached in that way led DFT to the form that counts. Such a search can miss a still lower one. Two further starting structures for DFT had a new bond between two of the vacancy's anions, or one anion moved into the empty site. Those gave no clearly lower form. Also relaxed: the same site from the undistorted crystal, 2.32 eV higher (its largest move is Se's 0.69 Å, its shortest new contact is Se–Se at 2.53 Å and its highest filled level lies about 1.0 eV above the valence band)."]}, "run_times": {"this_property": ["The learned potential PET-OMat, relaxations of a supercell with a vacancy (69 atoms, 1 defect position): 51 s on 16 vCPUs (AMD EPYC).", "r²SCAN+rVV10 relaxation in a fixed cell, 9 runs (4 k-points): from 36 s (69 atoms, spin-polarised, 2 steps) to 2.5 min (69 atoms, spin-polarised, 10 steps) on 16 vCPUs, summing to 12 min.", "r²SCAN+rVV10 single point, 10 runs (69 atoms, spin-polarised): from 33 s (4 k-points) to 3.4 min (3×3×3 k-mesh) on 16 vCPUs (AMD EPYC), summing to 11 min.", "r²SCAN+rVV10 single point, 2 runs (10 atoms): 7 s (28 k-points) and 13 s (189 k-points) on 4 vCPUs (AMD EPYC).", "Together these used 6.4 vCPU-hours.", "Its runs, timed or not, include those on the perfect crystal, but not any shared ones behind its element's energy."]}}